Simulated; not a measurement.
{"formula": "Ag2In2SeS3", "space_group": "C2", "property": "orbital make-up of the electronic states", "method": {"name": "r²SCAN+rVV10, with Löwdin's projections of the states", "program": "our DFT code", "known_error": "In our tests on 61 crystals, our DFT code and VASP agreed within 0.05 eV on a centre and 1 point on a share nine times in ten, but another choice of orbitals often changes a share by 10 to 60% of itself, and typically moves a centre by 0.1 eV, or by 0.3 for an early metal's d and 0.7 for a metal's p."}, "notes": ["Our DFT code projects the states on free atoms' orbitals, made orthogonal by Löwdin's method, and our own script averages over energy, so counts and shares are approximate.", "A shell's centre is the mean energy of the middle 80% of its filled states, over all its element's atoms, and its marks are the means around their 10% and 90% points. Its count includes its share of the bonds, so a formally empty shell has one too.", "The shares of the highest filled and the lowest empty state are means over any states that are degenerate with them. Those within 0.3 eV can differ, since a flatter band nearby can outweigh that state.", "These states are calculated without spin–orbit coupling, which would split In 5p and Se 4p.", "The remaining notes are on the crystal's structure and ground state.", "r²SCAN+rVV10 puts Cu's and Ag's filled d levels too high, so such a compound's gap is typically 0.6 to 1.1 eV too narrow, and can close."], "caution": "Some of these results are doubtful; see the notes after them.", "structure": {"cell": {"a": 12.831, "b": 5.874, "c": 5.975, "beta": 117.36}, "sites": [["Ag", "4c", 0.1349, 0, 0.865], ["In", "4c", 0.1249, 0.4865, 0.3767], ["Se", "2a", 0, 0.746, 0], ["S", "2b", 0, 0.2497, 0.5], ["S", "4c", 0.2479, 0.2333, 0.2634]], "relaxed_in": "r²SCAN+rVV10", "starting_structure": "a calculated one from the Open Quantum Materials Database"}, "values": {"filled_shells": {"Ag 4d": {"electrons_per_atom": 9.8, "centre_eV": -3.05, "lower_mark_eV": -4.3, "upper_mark_eV": -1.2}, "In 5s": {"electrons_per_atom": 1.0, "centre_eV": -6.69, "lower_mark_eV": -13.2, "upper_mark_eV": -3.4}, "In 5p": {"electrons_per_atom": 1.5, "centre_eV": null, "lower_mark_eV": null, "upper_mark_eV": -1.7}, "Se 4p": {"electrons_per_atom": 4.7, "centre_eV": -2.67, "lower_mark_eV": -5.1, "upper_mark_eV": -0.6}, "S 3p": {"electrons_per_atom": 4.8, "centre_eV": -3.1, "lower_mark_eV": -5.5, "upper_mark_eV": -0.8}}, "shares_within_0.3_eV_of_the_valence_band_top_percent": {"S 3p": 48, "Ag 4d": 28, "Se 4p": 19, "In 5p": 1, "the rest": 3}, "shares_within_0.3_eV_of_the_conduction_band_bottom_percent": {"In 5s": 28, "S 3p": 12, "Se 4p": 7, "Ag 4d": 2, "the rest": 50}, "shares_of_the_highest_filled_state_percent": {"S 3p": 52, "Ag 4d": 28, "Se 4p": 18, "the rest": 2}, "shares_of_the_lowest_empty_state_percent": {"In 5s": 31, "Se 4p": 5, "S 3p": 4, "Ag 4d": 1, "the rest": 59}}, "ground_state": {"method": "r²SCAN+rVV10", "program": "our DFT code", "energy_above_hull_meV_per_atom": 7, "magnetic_order": "none"}, "notes_on_the_results": {"notes": ["Part of In 5p lies far down, among the s bands, which pull its lower mark down to −13.0 eV, and can pull its centre too, which comes out at −5.88 eV, so neither is given as a value.", "Energies are from the valence-band top, and states are counted down to −12 eV, or −17 for In 5s, In 5p, Se 4p and S 3p. A shell may have gaps between its marks, so its centre is a mean and needn't be a level. Weight in a distant band can pull a mark far out, and the centre too.", "The rest of the states lies in shells that aren't named, such as most elements' outer s, or in no orbital, as between the atoms. At the conduction-band bottom it is so large that the named shells are a poor description. Most metals' empty p shells aren't projected on, so their neighbours' counts and shares take in part of that weight."]}, "run_times": {"this_property": ["Our DFT code, r²SCAN+rVV10 single point with density of states (8 atoms, 6×6×6 k-mesh, 11×11×11 k-mesh for the density of states): 76 s on 16 vCPUs (Intel Xeon)."]}}